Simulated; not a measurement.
{"formula": "GeS2", "space_group": "Fdd2", "property": "vacancy", "of": {"defect": "S vacancy", "site": ["S", "16b", 0.0908, 0.2712, 0.4115], "charge": 0}, "method": {"name": "r²SCAN+rVV10 supercell, relaxed in a fixed cell", "program": "dft", "known_error": "In 25 pure metals the vacancy's energy was 0.3 eV from the measured one on average and up to 1.1 eV off, and five vacancies other than O's in compounds with a gap were 0.2 to 1.1 eV too low; no alloy or metallic compound was checked, and of magnetic compounds only two oxides, whose O vacancies were 0.3 and 0.9 eV too high."}, "notes": ["It is in a supercell of 72 atoms that repeats every 11.8 Å.", "In the compound the chemical potential of S is at most its element's, and wherever it is lower, the vacancy costs less by as much.", "Only the neutral defect was calculated, though in a crystal with a gap a charged one may cost less.", "An element's sites are numbered in the order in which the structure lists them.", "The remaining notes are on the crystal's structure and ground state.", "The gap in r²SCAN+rVV10 is typically 20 to 30% too narrow, by our tests."], "structure": {"cell": {"a": 11.761, "b": 22.524, "c": 6.886}, "sites": [["Ge", "8a", 0, 0, 0], ["Ge", "16b", 0.1242, 0.1124, 0.2664], ["S", "16b", 0.0498, 0.4258, 0.3033], ["S", "16b", 0.0596, 0.3716, 0.8174], ["S", "16b", 0.0908, 0.2712, 0.4115]], "relaxed_in": "r²SCAN+rVV10", "starting_structure": "a calculated one from the Materials Project"}, "values": {"formation_energy_with_its_atom_put_in_its_element_eV": 1.47, "the_same_with_no_atom_moved_eV": 2.26, "element_as": "orthorhombic S₈ (space group Fddd)", "change_of_net_moment_muB": 0.0}, "ground_state": {"method": "r²SCAN+rVV10", "program": "dft", "energy_above_hull_meV_per_atom": 6, "magnetic_order": "none"}, "notes_on_the_results": {"notes": ["Of the sites that DFT relaxed, the cheapest is S3.", "Relaxing moves the nearest atoms: 2 Ge by 0.24 Å inwards on average. The only distance that shortens by 0.4 Å or more, to under 3.6 Å, is Ge–Ge, from 3.45 to 2.63 Å.", "The crystal's gap in r²SCAN+rVV10 is 2.72 eV, and the vacancy leaves 2.0 empty states in it, about 2.1 eV above the valence band. Its filled levels lie in the valence band or near it, so any electrons that it frees lie that low, which doesn't rule out a deep donor.", "A learned potential (PET-OMat) gave DFT its first guesses, and found no other low minimum by pushing the atoms around this vacancy. From the undistorted crystal, DFT reached the same energy. Also relaxed: S2, 0.13 eV higher (its largest move is Ge's 0.44 Å and its shortest new contact is Ge–Ge at 2.70 Å); S1, 0.26 eV higher (its largest move is S's 0.57 Å and its shortest new contact is Ge–Ge at 2.70 Å).", "The remaining notes are on the crystal's structure and ground state.", "The crystal lies 6 meV per atom above another structure of this formula, a measured one (COD 1528803) in space group I-42d."]}, "run_times": {"this_property": ["The learned potential PET-OMat, relaxations of a supercell with a vacancy (71 atoms, 3 defect positions): 87 s on 16 vCPUs (AMD EPYC).", "r²SCAN+rVV10 relaxation in a fixed cell, 7 runs (4 k-points): from 31 s (71 atoms, 5 steps) to 97 s (71 atoms, 7 steps) on 16 vCPUs (AMD EPYC), summing to 6.4 min.", "r²SCAN+rVV10 single point, 17 runs (71 atoms): from 20 s (4 k-points) to 46 s (4 k-points, spin-polarised) on 16 vCPUs (AMD EPYC), summing to 10 min.", "r²SCAN+rVV10 single point, 2 runs (18 atoms): 11 s (16 k-points) and 21 s (48 k-points) on 4 vCPUs (AMD EPYC).", "Together these used 4.9 vCPU-hours.", "Its runs, timed or not, include those on the perfect crystal, but not any shared ones behind its element's energy."]}}